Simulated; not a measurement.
{"material": "amorphous SiO₂/largely crystalline HfO₂ with an oxide layer of 50% Ca and 50% Na", "family": "dipole layers between amorphous silica and largely crystalline hafnia", "design": {"dopant": "Na", "codopant": "Ca", "share": 50}, "added_cations_1e14_per_cm2": {"Ca": 3.63, "Na": 3.63}, "method": "Learned potentials made this structure. NEP89 quenched the two films, and PET-MAD relaxed them, and then, with every mass set to 25 u, melted the middle of the stack at 5000 K, held it at 3200 K for 4.5 ps, cooled it to 1400 K in 9 ps and then to 100 K, and relaxed it. r²SCAN at 500 eV (PAW, Γ point, dipole correction) then relaxed it for up to 12 steps, towards 0.12 eV/Å. Atoms tagged 0 stayed where the potentials put them, and those tagged 2 moved as one body. The undoped stacks' and crystalline oxides' values were calculated beforehand in the DFT code, with the same PAW files. A threshold shift is the vacuum step of a blank, which is the same stack with a layer of HfO₂, less this stack's.", "check_against_measurements": "This method missed its check: for six elements, differences between mean shifts were 0.32 V off, where 0.25 was allowed and predicting no change gives 0.44. That supports a large change's direction, and not its size. The other quantities are unchecked. No measured shift was compared for Ca. No measured shift was compared for Na.", "limits": "There is no silicon channel, gate metal or fixed charge, and the layer was put at the interface by hand. The potentials have no explicit long-range electrostatics. PET-MAD's energies favour large dipoles more than r²SCAN's do, so it probably exaggerates differences between layers. The slab's free faces can set its gap. The melt's height is fixed by an assumed volume for each oxide, which the added thickness mostly repeats.", "note": "This is one small glass. Its step scatters from glass to glass by 0.6 to 1.2 V, depending on the layer, so only the mean of many is a prediction. A state's shares are as the DFT code divides it among the atoms, and another division would give other shares.", "zero_of_the_shifts": "The blank only adds HfO₂ to HfO₂, which should shift nothing, yet its vacuum step lies 0.26 ± 0.05 V from that of the stack with no layer, for an unknown cause. So the zero of these shifts is unsure by about that much, and those from the blank were mostly more negative than the measured ones.", "threshold_shift_of_all_cells_V": {"mean": -1.185, "standard_error": 0.087, "cells": 128, "mean_from_the_stack_with_no_layer": -0.92}, "r2SCAN": {"vacuum_step_hafnia_less_silica_eV": 0.548, "slab_gap_eV": 3.746, "highest_filled_state_shares": {"O": 0.95, "Si": 0.0, "Hf": 0.04, "Na": 0.0, "Ca": 0.01}, "lowest_empty_state_shares": {"O": 0.66, "Si": 0.26, "Hf": 0.02, "Na": 0.05, "Ca": 0.01}, "threshold_shift_V": -2.389, "largest_force_left_eV_per_angstrom": 0.119, "dopants": {"Ca": {"effective_coordination_number": 5.13, "oxygen_bond_angstrom": 2.353, "share_of_its_oxygens_on_Si": 0.5, "share_of_its_oxygens_on_Hf": 0.61}, "Na": {"effective_coordination_number": 3.83, "oxygen_bond_angstrom": 2.32, "share_of_its_oxygens_on_Si": 0.67, "share_of_its_oxygens_on_Hf": 0.33}}, "Si_O_Si_bridges": 42, "oxygens_on_one_Si": 12, "O_O_bonds": 0}, "structure_from_the_learned_potentials": {"cell_angstrom": [10.5, 10.5, 29.0], "elements": "O Si O Si O O Si Si O Si O Si O O O O Si O O O O Si Si O O O Si O O O O O Si O O O O Si O O O O Si O O Si Si Si O O O Si O O Si O O O O O O Si Si O O O O O Si Si Si Si O Hf O O Hf O O O Hf Hf O O O Hf O Hf O Hf O O Hf O O O O Hf O O O O O Hf Hf O O Hf Hf O O Hf Hf O Hf O O Hf O O O O O O O O Hf O Hf O Hf O O O O O O Hf O O O Hf Hf Hf O O O Na Ca O O Na Na O Ca Na Ca Ca", "tags": "00111000011111000101011110011001010101110110101111110011011000000000001111222222211212111121222212111111212122222222212111122221112212121111211111111111111111", "positions_angstrom": [[10.264, 2.8, 5.747], [2.263, 7.018, 7.291], [5.118, 5.174, 12.734], [3.37, 0.208, 13.933], [6.217, 5.901, 10.277], [3.798, 2.827, 8.536], [10.419, 5.594, 7.786], [8.931, 3.667, 6.255], [3.517, 6.931, 6.288], [5.762, 10.186, 16.241], [4.192, 0.776, 10.224], [3.674, 2.311, 10.16], [9.924, 4.77, 12.544], [6.008, 9.606, 11.059], [2.628, 7.058, 8.871], [5.298, 7.05, 8.112], [6.586, 6.3, 8.704], [8.088, 2.841, 12.46], [7.691, 7.498, 8.769], [9.154, 6.713, 10.934], [1.378, 5.684, 7.108], [9.517, 3.301, 13.171], [4.89, 8.786, 11.888], [6.763, 1.542, 10.399], [9.188, 2.394, 10.205], [4.754, 1.205, 6.594], [3.985, 2.627, 6.932], [8.444, 0.323, 12.045], [0.413, 0.324, 11.125], [5.816, 10.239, 8.565], [1.142, 0.468, 6.377], [3.79, 8.114, 10.946], [9.658, 3.0, 8.817], [2.177, 0.664, 12.924], [2.437, 2.69, 6.383], [9.494, 3.314, 14.752], [10.167, 6.987, 8.563], [9.12, 6.174, 12.462], [4.483, 3.236, 11.124], [4.321, 9.736, 13.028], [7.506, 3.908, 5.469], [1.191, 8.312, 10.813], [5.745, 0.331, 10.054], [3.308, 9.922, 7.687], [0.296, 2.466, 12.584], [5.055, 7.336, 6.524], [0.397, 9.565, 10.182], [9.076, 7.585, 9.59], [7.564, 5.792, 12.67], [6.316, 0.087, 14.829], [9.364, 9.12, 9.911], [6.148, 6.064, 11.937], [1.452, 8.335, 6.783], [1.031, 9.946, 8.783], [2.434, 7.328, 10.488], [2.095, 2.273, 10.692], [5.306, 8.948, 6.301], [2.318, 5.915, 11.167], [5.859, 7.61, 12.491], [5.923, 6.235, 5.659], [10.247, 4.506, 8.969], [1.723, 9.815, 7.362], [6.281, 4.722, 6.23], [6.855, 5.044, 7.72], [4.933, 3.802, 6.302], [8.547, 2.899, 7.638], [9.44, 5.187, 6.565], [0.447, 2.175, 8.232], [0.943, 2.064, 6.662], [4.836, 10.209, 7.259], [1.289, 1.426, 11.854], [8.155, 1.642, 11.276], [6.373, 2.524, 18.496], [9.663, 7.675, 15.542], [0.626, 6.524, 23.468], [0.621, 8.966, 23.529], [9.375, 2.578, 23.106], [2.372, 6.574, 21.509], [4.121, 6.523, 23.466], [2.373, 1.326, 21.525], [2.372, 7.82, 23.098], [6.423, 3.877, 16.956], [0.412, 2.537, 19.397], [9.372, 9.298, 21.716], [6.194, 5.876, 17.412], [5.874, 2.578, 23.107], [4.056, 5.204, 19.828], [3.029, 7.924, 16.209], [9.647, 1.317, 17.342], [10.243, 3.099, 16.588], [5.869, 6.578, 21.508], [2.851, 6.773, 17.902], [0.625, 5.161, 21.991], [2.372, 4.044, 21.709], [7.623, 8.966, 23.531], [0.623, 3.723, 23.525], [4.885, 0.774, 17.077], [9.372, 7.822, 23.099], [2.292, 0.572, 17.65], [7.536, 7.518, 15.429], [6.004, 7.939, 19.075], [3.987, 1.608, 14.485], [1.001, 8.069, 16.219], [9.408, 5.475, 18.684], [4.123, 10.413, 22.007], [0.619, 10.425, 19.822], [9.375, 6.574, 21.512], [3.327, 2.09, 16.499], [7.624, 10.414, 22.009], [5.874, 4.049, 21.712], [7.624, 1.281, 23.484], [2.373, 2.576, 23.107], [0.623, 10.413, 22.008], [9.376, 4.044, 21.707], [7.626, 5.16, 21.988], [0.626, 1.279, 23.484], [4.121, 8.964, 23.527], [9.581, 1.093, 19.345], [4.124, 1.278, 23.482], [5.111, 8.633, 16.356], [4.087, 0.383, 19.849], [8.966, 7.171, 17.676], [0.578, 4.81, 17.37], [5.874, 9.302, 21.719], [7.626, 3.723, 23.522], [5.873, 1.33, 21.525], [5.872, 7.82, 23.098], [1.438, 2.349, 15.831], [7.004, 7.928, 17.342], [7.728, 0.24, 19.862], [4.122, 5.16, 21.99], [2.372, 9.299, 21.716], [7.659, 5.328, 19.8], [9.374, 1.325, 21.526], [0.661, 5.472, 19.801], [7.621, 6.526, 23.462], [9.42, 9.497, 15.204], [2.208, 1.416, 19.395], [2.842, 3.063, 18.412], [4.462, 3.7, 16.513], [4.122, 3.721, 23.523], [5.939, 0.749, 19.061], [2.269, 5.029, 18.653], [5.804, 6.083, 19.468], [9.676, 7.173, 13.564], [6.664, 4.006, 15.058], [3.528, 6.669, 14.926], [1.909, 8.125, 19.72], [5.74, 6.154, 14.837], [6.926, 9.976, 17.439], [8.578, 4.095, 17.492], [0.922, 4.296, 10.94], [2.916, 5.454, 13.237], [2.796, 9.826, 15.149], [7.783, 9.496, 13.641], [4.052, 5.07, 9.916], [0.727, 10.493, 16.095], [5.659, 2.965, 13.334]]}, "structure_after_r2SCAN": {"cell_angstrom": [10.5, 10.5, 29.0], "elements": "O Si O Si O O Si Si O Si O Si O O O O Si O O O O Si Si O O O Si O O O O O Si O O O O Si O O O O Si O O Si Si Si O O O Si O O Si O O O O O O Si Si O O O O O Si Si Si Si O Hf O O Hf O O O Hf Hf O O O Hf O Hf O Hf O O Hf O O O O Hf O O O O O Hf Hf O O Hf Hf O O Hf Hf O Hf O O Hf O O O O O O O O Hf O Hf O Hf O O O O O O Hf O O O Hf Hf Hf O O O Na Ca O O Na Na O Ca Na Ca Ca", "tags": "00111000011111000101011110011001010101110110101111110011011000000000001111222222211212111121222212111111212122222222212111122221112212121111211111111111111111", "positions_angstrom": [[10.264, 2.8, 5.747], [2.263, 7.018, 7.291], [5.174, 5.16, 12.755], [3.399, 0.399, 13.827], [6.218, 5.896, 10.269], [3.798, 2.827, 8.536], [10.419, 5.594, 7.786], [8.931, 3.667, 6.255], [3.517, 6.931, 6.288], [5.816, 10.565, 16.08], [4.196, 0.803, 10.216], [3.676, 2.34, 10.16], [9.892, 4.825, 12.55], [6.028, 9.642, 11.052], [2.628, 7.058, 8.871], [5.298, 7.05, 8.112], [6.586, 6.3, 8.704], [8.093, 2.88, 12.463], [7.691, 7.498, 8.769], [9.194, 6.722, 10.912], [1.378, 5.684, 7.108], [9.52, 3.356, 13.189], [4.856, 8.868, 11.857], [6.764, 1.582, 10.368], [9.183, 2.428, 10.205], [4.754, 1.205, 6.594], [3.985, 2.627, 6.932], [8.462, 0.364, 11.984], [0.401, 0.369, 11.079], [5.816, 10.239, 8.565], [1.142, 0.468, 6.377], [3.733, 8.308, 10.867], [9.658, 3.0, 8.817], [2.199, 0.745, 12.807], [2.437, 2.69, 6.383], [9.53, 3.35, 14.76], [10.167, 6.987, 8.563], [9.14, 6.254, 12.464], [4.482, 3.275, 11.108], [4.372, 9.868, 13.005], [7.506, 3.908, 5.469], [1.145, 8.314, 10.799], [5.749, 0.365, 10.047], [3.308, 9.922, 7.687], [0.281, 2.528, 12.537], [5.055, 7.336, 6.524], [0.374, 9.585, 10.176], [9.079, 7.6, 9.582], [7.566, 5.976, 12.663], [6.36, 0.575, 14.684], [9.346, 9.144, 9.878], [6.134, 6.092, 11.928], [1.452, 8.335, 6.783], [1.031, 9.946, 8.783], [2.44, 7.394, 10.486], [2.075, 2.342, 10.627], [5.306, 8.948, 6.301], [2.404, 6.0, 11.212], [5.718, 7.618, 12.438], [5.923, 6.235, 5.659], [10.247, 4.506, 8.969], [1.723, 9.815, 7.362], [6.281, 4.722, 6.23], [6.855, 5.044, 7.72], [4.933, 3.802, 6.302], [8.547, 2.899, 7.638], [9.44, 5.187, 6.565], [0.447, 2.175, 8.232], [0.943, 2.064, 6.662], [4.836, 10.209, 7.259], [1.262, 1.501, 11.781], [8.14, 1.699, 11.268], [6.438, 2.822, 18.349], [9.748, 7.908, 15.446], [0.638, 6.98, 23.29], [0.633, 9.422, 23.352], [9.388, 3.034, 22.929], [2.384, 7.029, 21.332], [4.134, 6.979, 23.289], [2.385, 1.782, 21.348], [2.384, 8.275, 22.921], [6.539, 4.221, 16.877], [0.355, 2.992, 18.94], [9.384, 9.754, 21.539], [6.219, 6.235, 17.248], [5.887, 3.034, 22.93], [4.076, 5.616, 19.66], [3.106, 8.222, 16.048], [9.661, 1.53, 17.174], [10.338, 3.377, 16.624], [5.882, 7.033, 21.331], [2.942, 7.161, 17.779], [0.637, 5.616, 21.814], [2.385, 4.5, 21.532], [7.636, 9.422, 23.354], [0.636, 4.178, 23.348], [4.908, 1.093, 16.948], [9.385, 8.278, 22.922], [2.323, 0.94, 17.499], [7.56, 7.834, 15.244], [5.985, 8.371, 18.846], [3.958, 1.828, 14.342], [1.072, 8.347, 16.076], [9.454, 5.848, 18.562], [4.135, 10.868, 21.83], [0.644, 10.91, 19.662], [9.388, 7.03, 21.335], [3.378, 2.436, 16.338], [7.636, 10.87, 21.832], [5.887, 4.504, 21.535], [7.636, 1.736, 23.307], [2.386, 3.031, 22.93], [0.635, 10.868, 21.831], [9.389, 4.5, 21.53], [7.639, 5.616, 21.811], [0.639, 1.734, 23.306], [4.133, 9.42, 23.35], [9.558, 1.475, 19.162], [4.136, 1.734, 23.305], [5.176, 9.009, 16.125], [4.076, 0.781, 19.671], [8.999, 7.517, 17.498], [0.612, 5.246, 17.204], [5.886, 9.758, 21.542], [7.639, 4.179, 23.345], [5.886, 1.786, 21.348], [5.884, 8.276, 22.921], [1.505, 2.734, 15.715], [7.052, 8.28, 17.148], [7.747, 0.6, 19.686], [4.135, 5.616, 21.813], [2.384, 9.754, 21.539], [7.662, 5.77, 19.619], [9.386, 1.78, 21.349], [0.696, 5.867, 19.646], [7.634, 6.981, 23.285], [9.494, 9.717, 15.027], [2.239, 1.821, 19.207], [2.9, 3.465, 18.229], [4.592, 3.987, 16.242], [4.135, 4.177, 23.346], [5.952, 1.067, 18.904], [2.29, 5.426, 18.492], [5.804, 6.527, 19.303], [9.773, 7.243, 13.526], [6.892, 4.273, 15.018], [3.582, 6.916, 14.808], [2.099, 8.592, 19.538], [5.785, 6.36, 14.754], [7.001, 10.328, 17.23], [8.644, 4.416, 17.418], [0.941, 4.411, 10.967], [2.969, 5.451, 13.305], [2.816, 10.092, 15.074], [7.736, 9.684, 13.637], [4.052, 5.093, 9.942], [0.74, 10.788, 15.932], [5.794, 3.015, 13.502]]}, "run_times": ["melt and quench of 2 cells with the learned potential PET-MAD, 64 runs (158 atoms): 2,185 to 5,118 s each on 4 vCPUs (AMD EPYC, Intel Xeon).", "r²SCAN relaxation, 128 runs (158 atoms): 114 to 1,376 s each on 16 vCPUs (AMD EPYC, Intel Xeon).", "HSE06 single point, 4 runs (158 atoms): 381 to 628 s each on 16 vCPUs (AMD EPYC)."]}